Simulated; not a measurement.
{"formula": "MgFeV(P2O7)2", "space_group": "P1", "property": "surface energy and band edges", "of": {"face": "(0 1 0)", "terminations": ["O, with P at 1.30 Å, 2 O at 1.53 Å and O at 2.39 Å beneath it as cut", "Mg, with O at 0.56 Å, O at 1.42 Å, P at 1.66 Å, O at 1.80 Å and O at 2.98 Å beneath it as cut"]}, "method": {"name": "r²SCAN+U (U = 2.5 eV on Fe and 1 eV on V) on a slab", "program": "dft"}, "notes": ["The cut isn't flat, but goes round some atoms.", "The cut breaks 7.6 Mg–O (2.07 to 2.30 Å), 2.5 Fe–O (1.91 Å) and 2.5 V–O (2.08 Å) bonds per nm², for the two new faces together.", "The slab's two sides differ, so its energy and stress are their means, and any pair of numbers is in the order of the terminations.", "With a U, the d or f electrons at a face may have several states, and no other was sought.", "The slab is bare and stoichiometric. A learned potential (PET-OMat) chose its cut.", "The remaining notes are on the crystal's structure and ground state.", "In our tests on oxides, the gap in r²SCAN with a U missed measured ones by 0.5 eV on average, and was about as often too wide as too narrow.", "r²SCAN+U can choose the wrong magnetic order, or give one to a crystal that really has none."], "caution": "Some of these results are doubtful; see the notes after them.", "structure": {"cell": {"a": 4.916, "b": 6.769, "c": 8.079, "alpha": 93.91, "beta": 92.62, "gamma": 105.58}, "sites": [["Mg", "1a", -0.0154, 0.0006, 0.0021], ["Fe", "1a", 0.7456, 0.4897, 0.167], ["V", "1a", 0.8001, 0.0647, 0.6184], ["P", "1a", 0.1629, 0.2612, 0.3144], ["P", "1a", 0.2011, 0.8564, 0.4038], ["P", "1a", 0.411, 0.3142, 0.8084], ["P", "1a", 0.4507, 0.7447, 0.9122], ["O", "1a", 0.0217, 0.2739, 0.4727], ["O", "1a", 0.0386, 0.8854, 0.5531], ["O", "1a", 0.0689, 0.6561, 0.2994], ["O", "1a", 0.1046, 0.1817, 0.807], ["O", "1a", 0.1708, 0.0246, 0.2708], ["O", "1a", 0.1747, 0.7821, 0.9522], ["O", "1a", 0.3929, 0.5426, 0.7886], ["O", "1a", 0.4648, 0.3964, 0.3187], ["O", "1a", 0.5146, 0.8975, 0.4448], ["O", "1a", 0.5466, 0.3085, 0.9801], ["O", "1a", 0.5737, 0.259, 0.6681], ["O", "1a", 0.6369, 0.7233, 0.0668], ["O", "1a", 0.645, 0.9147, 0.825], ["O", "1a", 0.9812, 0.2751, 0.1564]], "relaxed_in": "r²SCAN+U (U = 2.5 eV on Fe and 1 eV on V)", "starting_structure": "a calculated one from the Alexandria database", "slab": {"atoms": 63, "thickness_A": 19.5, "surface_cell": {"a": 4.92, "b": 8.08, "gamma": 87.4}}}, "values": {"mean_surface_energy_J_per_m2": null, "ionisation_energy_eV": null, "electron_affinity_eV": null}, "ground_state": {"method": "r²SCAN+U", "program": "dft", "energy_above_hull_meV_per_atom": 30, "magnetic_order": "ferrimagnetic", "kind_of_order_is_decided_in_this_method": false}, "notes_on_the_results": {"notes": ["Those differ slightly, which adds to the error of any difference between the runs, and can by itself fail a check.", "As cut, the slab has an electric field inside, from a polar cut or from charge that passes between its sides, and it wasn't relaxed. Another termination of this face needn't have one. Such a field tilts a slab's levels, and makes its energy depend on its thickness. Its electrons may also have filled other orbitals than the crystal's, which can itself give a field. So its figures are unreliable, and none is given as a value.", "The remaining notes are on the crystal's structure and ground state.", "The magnetic order is undecided, since the lowest states are too close to rank with confidence."], "on_the_method": {"known_error": "None applies, since it gives no value."}}, "run_times": {"this_property": ["The learned potential PET-OMat, first guess at the structure, which DFT may not use (21 atoms): 51 s on 4 vCPUs (AMD EPYC).", "The learned potential PET-OMat, screening and relaxations of candidate slabs, 5 runs (at most 96 atoms): from 2.0 min (1 face) to 13 min (13 faces) on 16 vCPUs, summing to 24 min.", "r²SCAN+U single point, 16 runs (spin-polarised): from 10 s (21 atoms, 50 k-points) to 15 min (105 atoms, 55 k-points, cell with vacuum) on 16 vCPUs, summing to 73 min.", "r²SCAN+U relaxation in a fixed cell, 6 runs (spin-polarised): from 31 s (21 atoms, 45 k-points, 7 steps) to 3.4 min (42 atoms, 12 k-points, cell with vacuum, 16 steps) on 16 vCPUs, summing to 13 min.", "r²SCAN+U single point, with its SCF unconverged, 3 runs (spin-polarised, cell with vacuum): from 72 min (63 atoms, 77 k-points) to 2.7 h (105 atoms, 48 k-points) on 32 vCPUs (Intel Xeon), summing to 6.1 h.", "r²SCAN+U single point, with its SCF unconverged (105 atoms, 9 k-points, spin-polarised, cell with vacuum): 22 min on 16 vCPUs (AMD EPYC).", "r²SCAN+U single point, 2 runs (spin-polarised, cell with vacuum): 2.4 h (105 atoms, 9 k-points) and 5.3 h (63 atoms, 77 k-points) on 32 vCPUs (Intel Xeon).", "r²SCAN+U single point, out of memory (105 atoms, 48 k-points, spin-polarised, cell with vacuum): 27 s on 32 vCPUs (Intel Xeon).", "r²SCAN+U single point with band energies (21 atoms, 30 k-points, bands at 1 k-point, spin-polarised): 10 s on 16 vCPUs (AMD EPYC).", "HSE06 single point with band energies (21 atoms, 30 k-points, bands at 4 k-points, spin-polarised): 65 s on 16 vCPUs (AMD EPYC).", "Together these used 481 vCPU-hours.", "These runs were for 5 cuts of its faces together."]}}